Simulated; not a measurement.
{"formula": "MnCoGe", "space_group": "Ima2", "property": "relaxed structure and formation energy", "method": {"name": "r²SCAN", "program": "dft", "known_error": "On magnetic metals in our tests, it missed measured formation enthalpies by 0.08 eV per atom and volumes by 2% on average. Its competing phases and elements may have used any of our builds. Put on one zero, their energies agreed within 0.13 meV per atom in nine of ten, but about one magnetic run in fifty ended in another state."}, "notes": ["A learned potential took the relaxation's first steps, and DFT finished it. No distortion of lower symmetry was looked for, except any that an order of spins or orbitals brings, so the crystal may be unstable against one.", "The hull is built from a list of measured and predicted phases of these elements, in the same method. Most of those were relaxed by a learned potential and then loosely by DFT, which in a few left the potential's cell as it was.", "In our tests the cohesive energies of 22 transition metals missed by 0.4 eV per atom on average, and a compound carries its elements' errors in proportion.", "The states at the Fermi level are averaged over about 0.1 eV.", "A label such as Mn1 counts that element's sites, in the structure's order.", "The formation energy is relative to antiferromagnetic δ-Mn (lower in r²SCAN than its usual form), ferromagnetic fcc Co (lower in r²SCAN than its usual form) and diamond Ge.", "r²SCAN puts the magnetic metals Cr, Fe and Co too low in energy beside many of their compounds, so one that has been made can seem unstable, most of all where that element is among its competing phases. In our tests, the formation energies of CoSb, Co₂P, Zr₂Co, HfCo₂, FeGe, FeSi and Cr₃Si lay about 0.1 to 0.2 eV per atom above measured ones, but those of Pt's alloys with Cr or Fe (CrPt₃, FePt, FePt₃ and Fe₃Pt) lay about as far below.", "r²SCAN can give a metal moments that are too large, or that the real one lacks, and can choose the wrong order.", "r²SCAN's large moments on Mn made several metals' volumes over 5% too large in our tests."], "caution": "Some of these results are doubtful; see the notes after them.", "values": {"formation_energy_eV_per_atom": -0.242, "energy_above_hull_meV_per_atom": 0, "cohesive_energy_eV_per_atom": 4.19, "band_gap_eV": 0.0, "states_at_fermi_level_per_eV_per_atom": 0.29, "unenhanced_sommerfeld_coefficient_mJ_per_K2_per_mol_of_atoms": 0.68, "density_g_per_cm3": 7.97, "volume_Å3_per_atom": 12.95, "magnetic_order": "ferromagnetic", "kind_of_order_is_decided_in_this_method": true, "net_moment_μB_per_formula_unit": 4.36, "dimensions_of_bonding": 3, "is_polar": true, "nearest_neighbours_Å": {"Co–Ge": 2.34, "Mn–Ge": 2.52}, "neighbours": {"Mn1 and Mn2": "5 Ge at 2.52 to 2.58 Å, 6 Co at 2.71 to 3.11 Å and 1 Mn at 3.10 Å", "Mn3": "5 Ge (2 at 2.55, 2 at 2.56 and 1 at 2.69 Å) and 6 Co (2 at 2.62, 2 at 2.69 and 2 at 2.70 Å)", "Co1": "4 Ge (2 at 2.39 and 2 at 2.42 Å), 6 Mn (2 at 2.70, 2 at 2.74 and 2 at 2.90 Å) and 2 Co at 2.80 Å", "Co2": "4 Ge (1 at 2.34, 1 at 2.35 and 2 at 2.38 Å), 5 Mn at 2.62 to 2.92 Å and 3 Co (1 at 2.79, 1 at 2.80 and 1 at 2.91 Å)", "Ge1": "6 Co (2 at 2.34, 2 at 2.35 and 2 at 2.39 Å) and 3 Mn (1 at 2.52, 1 at 2.53 and 1 at 2.69 Å)", "Ge2": "3 Co (2 at 2.38 and 1 at 2.42 Å) and 6 Mn at 2.54 to 2.58 Å"}, "shortest_distances_of_other_pairs_Å": {"Ge–Ge": 3.28}, "lowest_mixture_of_other_formulas": [{"formula": "Co2MnGe", "space_group": "Fm-3m", "share_of_atoms": 0.667, "formation_energy_eV_per_atom": -0.272, "structure_is_from": "the Materials Project"}, {"formula": "Mn5Ge3", "space_group": "P6_3/mcm", "share_of_atoms": 0.267, "formation_energy_eV_per_atom": -0.193, "structure_is_from": "the Materials Project"}, {"formula": "Ge", "share_of_atoms": 0.067}], "energy_above_that_mixture_meV_per_atom": -9}, "measured": ["Measured on MnCoGe (TiNiSi type, Pnma): saturation moment per atom 1.38 μB (approximate).", "Measured on MnCoGe (orthorhombic TiNiSi-type, Pnma): saturation moment per atom 1.287 μB (literature measurement).", "Measured on MnCoGe (TiNiSi type, Pnma): saturation moment per atom 1.38 μB."], "structure": {"cell": {"a": 6.786, "b": 10.843, "c": 6.337}, "sites": [["Mn", "4b", 0.25, 0.0077, 0], ["Mn", "4b", 0.25, 0.2162, 0.372], ["Mn", "4b", 0.25, 0.6903, 0.8963], ["Co", "4a", 0, 0, 0.3398], ["Co", "8c", 0.0357, 0.6268, 0.2228], ["Ge", "4b", 0.25, 0.0265, 0.6015], ["Ge", "8c", 0.0086, 0.6686, 0.5903]], "relaxed_in": "r²SCAN", "before_relaxation": {"source": "a calculated one from the Open Quantum Materials Database", "space_group": "Ima2", "cell": {"a": 6.902, "b": 10.74, "c": 6.275}, "sites": [["Mn", "4b", 0.25, 0.0078, 0], ["Mn", "4b", 0.25, 0.2203, 0.3642], ["Mn", "4b", 0.25, 0.6934, 0.8896], ["Co", "4a", 0, 0, 0.3398], ["Co", "8c", 0.0363, 0.6254, 0.2173], ["Ge", "4b", 0.25, 0.0292, 0.5938], ["Ge", "8c", 0.0099, 0.6668, 0.5881]]}}, "notes_on_the_results": {"notes": ["Another structure of this formula, one built by analogy with a form of MnRhGe, in space group P-62m, lies 4 meV per atom above the crystal, which counts as a tie, and has nearly the same volume.", "Another structure of this formula, one from the Materials Project in space group Pnma, lies 21 meV per atom above the crystal.", "The relaxed crystal is itself among the listed phases, one built by analogy with a form of MnRhGe.", "Its electrons could fill whole bands, but these overlap the next by at least 0.92 eV."]}, "run_times": {"relaxation_and_ground_state": ["The learned potential PET-OMat, first guess at the structure, which DFT may not use (18 atoms): 12 s on 4 vCPUs (Intel Xeon).", "r²SCAN single point (18 atoms, 48 k-points, spin-polarised): 19 s on 4 vCPUs (AMD EPYC).", "r²SCAN single point, 35 runs (spin-polarised): from 21 s (18 atoms, 200 k-points, light settings) to 97 s (36 atoms, 100 k-points, light settings) on 16 vCPUs (AMD EPYC), summing to 28 min.", "r²SCAN relaxation, 4 runs (18 atoms, spin-polarised): from 69 s (180 k-points, 6 steps) to 2.5 min (180 k-points, 11 steps) on 16 vCPUs (AMD EPYC), summing to 6.4 min.", "r²SCAN single point with band energies (18 atoms, 432 k-points, bands at 169 k-points, spin-polarised): 1.9 min on 16 vCPUs (AMD EPYC).", "Together these used 9.8 vCPU-hours."]}}